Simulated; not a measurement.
{"formula": "ScCoNi2Ga4", "space_group": "R-3m", "property": "optical response and colour of a metal", "method": {"name": "r²SCAN", "program": "dft", "known_error": "In our tests on 21 metals, its reflectance near 633 nm missed the measured one by 4 percentage points in the median, but by 19 to 28 in copper, TiN and AuAl₂, and in an earlier test by 38 in VN."}, "notes": ["The spectrum is that of independent particles, without local fields or spin–orbit coupling. The free electrons' damping isn't calculated, but taken as 0.1 eV. The transitions between bands are smeared by 0.1 eV, and their lifetimes, which would smooth peaks and dips, are left out.", "A reflectance is a flat surface's at normal incidence, and the colour is that of its mirror reflection in daylight. They and ε are means over polarisations. The film is free-standing and has that mean ε, and the sunlight is AM1.5G. The sphere is far smaller than the wavelength, and a value for a range is a mean over photon energy.", "These are the figures of the magnetic order that is given, and can change much with that order. The plasma energy and colour can be far off if the moments are false.", "The lowest plasmon is taken as the first energy at which ε₁ rises through zero with an ε₂ under 2, or under 5 if that zero is sharp. The strongest peak of energy loss can lie far higher. Over 8 eV ε₁ often grazes zero, so the plasmon can be many eV wide, and another zero could have counted. Its energy hasn't been tested against measurement.", "The remaining notes are on the crystal's structure and ground state.", "r²SCAN puts the magnetic metals Cr, Fe and Co too low in energy beside many of their compounds, so one that has been made can seem unstable, most of all where that element is among its competing phases.", "r²SCAN can give a metal moments that are too large, or that the real one lacks, and can choose the wrong order."], "caution": "The crystal's structure or ground state is in some doubt; see the notes after the results.", "values": {"unscreened_plasma_energy_of_free_electrons_eV": 4.51, "least_unscreened_plasma_energy_over_polarisations_eV": 2.77, "polarisation_of_plasmon_and_onset": "across c", "lowest_plasmon_eV": 16.31, "interband_onset_eV": null, "reflectance_percent": {"450 nm": 45, "550 nm": 48, "633 nm": 51, "650 nm": 51}, "permittivity_at_633_nm": {"ε1": -1.3, "ε2": 15}, "interband_ε2": {"0.5 eV": 67, "0.75 eV": 45, "1 eV": 30, "1.25 eV": 24, "1.5 eV": 20, "2 eV": 14, "3 eV": 12, "5 eV": 9.2}, "plasmonic_quality_−ε1/ε2_at_633_nm": 0.09, "colour_CIELAB": {"L*": 75, "a*": 1, "b*": 3, "C*": 3}, "sunlight_absorbed_by_an_opaque_piece_percent": 42, "daylight_through_a_10_nm_film_percent": 31, "width_of_hyperbolic_range_eV": 0.0, "absorption_of_a_small_sphere_in_water_um2_per_um3": {"400 to 700 nm": 18, "700 to 1350 nm": 6.4}, "mean_interband_ε2_from_800_to_2500_nm": 35}, "structure": {"cell": {"a": 4.009, "c": 24.402}, "sites": [["Sc", "3a", 0, 0, 0], ["Co", "3b", 0, 0, 0.5], ["Ni", "6c", 0, 0, 0.2367], ["Ga", "6c", 0, 0, 0.1308], ["Ga", "6c", 0, 0, 0.399]], "relaxed_in": "r²SCAN", "starting_structure": "a calculated one from the Alexandria database"}, "ground_state": {"method": "r²SCAN", "program": "dft", "energy_above_hull_meV_per_atom": 104, "magnetic_order": "ferromagnetic", "kind_of_order_is_decided_in_this_method": false}, "notes_on_the_results": {"notes": ["The free electrons' plasma energy is 4.51 eV (5.2 across c and 2.8 along c). The plasmon is given for light polarised across c, where the crystal conducts best. That polarisation's ε₁ first rises through zero at 2.23 eV, but with an ε₂ of 14 that is too damped to count as a plasmon. The lowest zero that is sharp, or has little loss, is the plasmon at 16.31 eV.", "For light polarised across c, the ε₂ of the transitions between bands is already over 1 at 0.3 eV, the lowest energy that is looked at, so no onset is given. A clear window, in which it stays under 1 just above the plasmon, is looked for only where the plasmon lies under 5 eV.", "At 633 nm, by axis, ε is −2.2 + 16i across c and 0.64 + 14i along c. Depending on the polarisation, it reflects 53% across c and 47% along c, a contrast of 6 points.", "The absorption of a small sphere of it in water has no strong, clear peak between 0.5 and 5 eV, but rises to 49 μm² per μm³ by 5 eV. The sphere's plasmon needs ε₁ near −3.5 and a small ε₂.", "From 4.33 eV to 5.05 eV, ε₁ is negative for one polarisation and positive for another, and that is the widest of several such stretches. But to count as hyperbolic it has to be larger in size than ε₂ in both, and no such range is 0.05 eV wide. Within that stretch it comes nearest at 4.48 eV, where ε is −0.57 + 9.7i across c and 2.5 + 10i along c.", "The remaining notes are on the crystal's structure and ground state.", "The magnetic order is undecided, since the lowest states are too close to rank with confidence."]}, "run_times": {"this_property": ["r²SCAN single point with independent-particle optics (8 atoms, 1,024 k-points, 117 bands, k·p interpolation between the k-points, spin-polarised): 82 s on 16 vCPUs (Intel Xeon)."]}}